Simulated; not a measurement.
{"film": "amorphous Ga₂O₃", "defect": "one added H", "method": "Plane-wave PAW DFT in VASP 6.6.1, with the potentials In_d, Ga_d_GW, Zn, O and H, at 450 eV, in a periodic amorphous cell of about 72 metal atoms, made self-consistent at the one k-point (¼, ¼, ¼). Each run begins with a rough one in PBEsol, which in a charged cell gives a BRMIX warning, as it starts from neutral atoms. Every run is a single point at a structure that r²SCAN relaxed in our DFT code, in a cell that a learned potential had quenched. A defect's structure is a minimum from a search about one site. It needn't be the lowest there, nor its charge the stable one. The cell has one defect for about 100 O, and a uniform background cancels any charge. Its O are matched to the perfect film's by the least movement, which also names any vacant site, and a distance from the defect is from the nearest of that site and its H. r²SCAN and LAK are meta-GGAs, and HSE06 is a screened hybrid. A shift is a core electron's binding energy, as XPS sees it, less its element's mean in the perfect cell. An initial-state shift has no hole, and is that of the depth of r²SCAN's 1s level, for the metals too. A shift with the hole comes from the cost in total energy of taking an electron from one atom's O 1s, In 3d, Ga 2p or Zn 2p shell and out of the cell, while the valence electrons relax, without spin, and the atoms and the other core electrons are held. That cost less the 1s level's depth is set against its mean over eight O, or two atoms of that metal, drawn at random from the perfect cell, and the difference is added to the initial-state shift. A defect's cell is aligned with the perfect one on the levels of the half of the atoms that lie furthest from the defect. The atoms described are any hydroxyl's O, the nearest metal to any H on metal and, where electrons are trapped, the nearby metal or pair of metals whose spheres gain most s electrons in r²SCAN. Beside an H, those must also match the metals that hold the electrons in our DFT code. If that leaves no O or no metal, the most changed one is added, which is that within 4 Å whose 1s level the defect moves most, up or down. In, Ga and Zn count as bonded to O within 2.65, 2.35 and 2.5 Å, and to H within 2.45, 2.2 and 2.25, and H to O within 1.3.", "film's_making": "The film is modelled by 8 cubic, periodic and stoichiometric cells of 180 atoms, with no surface and no hydrogen of their own. A learned potential cooled each from a melt, at 10 K/ps from 1,900 to 700 K, at no pressure. r²SCAN relaxed the cells to zero pressure, though a cube keeps a shear stress of about 1 GPa, and aged them: it put a vacancy (neutral, and +2) or a proton at each O, or a hydride beside each metal atom, relaxed, undid that and relaxed again, and kept any form that was over 0.04 eV lower with no O–O or metal–metal bond. A wider search can still find lower ones. A sputtered or ALD film isn't made so, and its structure may differ.", "known_errors": "An initial-state shift can have the wrong sign beside a defect: in our first 450 or so defects, r²SCAN's hole added 0.4 to 1.0 eV at a hydroxyl, and took 0.3 to 1.0 eV from a metal with trapped electrons, 0.2 ± 0.1 from a hydride's metal and 0.1 ± 0.2 from an O beside a vacancy. Beside a charged defect that was alone, with no free carriers, the shifts would be roughly 0.2 eV higher for each positive charge and lower for each negative one, which can be 100% of them, and that isn't added. The few drawn atoms leave the zero of the shifts with a hole unsure by about 0.04 eV, or 8% of a shift of 0.5 eV. In five defects' cells, a cutoff of 600 eV or four k-points moved r²SCAN's shifts by at most 0.01 eV, or 2% of their mean size. Between gases, such shifts were within about 5% of those of PySCF with all electrons, though each metal had only two or three gases. No larger cell was tried, and no second code has repeated a film.", "lab_check": "Against hydroxyls' measured O 1s shifts in eight crystalline hydroxides and oxyhydroxides, r²SCAN's were 14% (0.16 eV) off on average, mostly too small, which passes our bar of 25%. LAK's and HSE06's were 12% off. In amorphous InGaZnO₄, ZnGa₂O₄ and ZnAl₂O₄, seven separations of O 1s from a metal's line, less the same in that metal's own oxide, were 92% (0.23 eV) off in r²SCAN, which misses that bar, though the sources themselves scatter by 0.1 to 0.3 eV. The shifts of metal–metal bonds in GaSe and InSe had the right sign and were 33% too small, but are too few for a test. No shift at a vacancy or a hydride was checked.", "series": "XPS shifts: added H atoms in amorphous Ga₂O₃", "cell": {"name": "cell 2, site 103", "atoms_with_no_defect": "Ga72 O108", "side_Å": 12.88, "film's_density_g/cm³": 5.26}, "charge": "−1", "hydrogen_is": "H on metal", "atoms_within_4_Å_of_the_defect_or_described_below,_by_their_numbers_in_this_cell,_xyz_in_Å": "H 180: 0.00 0.00 0.00; Ga 44: 0.03 -1.11 -1.20; Ga 25: 0.75 1.19 0.87; O 166: -1.00 0.50 -1.88; O 88: 0.94 -0.47 1.95; O 110: -1.87 -0.01 1.58; O 75: -0.48 -2.40 0.15; O 123: -0.72 2.32 0.50; Ga 23: -0.63 -1.52 1.87; O 103: 1.92 -1.26 -1.13; O 178: 1.99 1.53 -0.56; Ga 34: -1.99 1.53 -0.62; Ga 1: 3.20 0.00 -0.51; O 80: -0.47 -1.97 -2.77; Ga 32: -0.11 1.45 -3.16; O 132: 1.76 2.37 1.95; O 142: -3.51 0.37 -0.63; Ga 31: -3.66 -0.32 1.13; O 130: 0.01 1.31 3.70; Ga 49: 1.36 -0.01 3.70; Ga 43: -1.86 0.84 3.41", "about_this_form": ["This form came from a search for H on metal, which usually isn't the lowest at this charge: in r²SCAN a hydroxyl beside a metal–metal bond is often lower."], "atoms": [{"line": "O 1s of atom 88", "is": "the most changed O within 4 Å", "neighbours_(and_how_many_O_each_metal_has)": "Ga at 1.85 Å (4 O), Ga at 1.90 Å (5 O), Ga at 1.99 Å (4 O); H at 2.21 Å", "from_the_defect_Å": 2.22, "in_the_perfect_film": "Ga at 1.90 Å (4 O), Ga at 1.93 Å (5 O), Ga at 1.93 Å (4 O)", "moved_from_there_Å": 0.31, "initial-state_shift_in_r²SCAN_eV": -0.17, "of_which_the_change_from_the_perfect_film_eV": -0.64, "shift_with_the_hole_eV": {"r²SCAN": -0.29, "LAK": -0.3, "HSE06": -0.3}}, {"line": "Ga 2p of atom 44", "is": "the nearest metal to an H on metal", "neighbours": "O at 1.85, 1.89, 1.95 and 2.02 Å; H at 1.64 Å; nearest metal Ga at 3.17 Å", "from_the_defect_Å": 1.64, "in_the_perfect_film": "O at 1.82, 1.83, 1.86 and 1.87 Å; nearest metal Ga at 3.15 Å", "moved_from_there_Å": 0.18, "initial-state_shift_in_r²SCAN_eV": -0.08, "of_which_the_change_from_the_perfect_film_eV": -0.19, "shift_with_the_hole_eV": {"r²SCAN": -0.3, "LAK": -0.32, "HSE06": -0.29}}], "other_atoms_within_4_Å": {"columns": "the atom (and its neighbours), its distance from the defect in Å, its initial-state shift in r²SCAN, and the change in that from the perfect film, in eV", "rows": ["Ga 25 (4 O and 1 H, was 4 O) 1.65 -0.04 -0.25", "O 166 (Ga3) 2.19 -0.11 -0.63", "O 110 (Ga3, was Ga4) 2.45 -0.05 -0.36", "O 75 (Ga3) 2.45 0.18 -0.35", "O 123 (Ga3) 2.48 -0.12 -0.13", "Ga 23 (5 O) 2.49 0.51 -0.41", "O 103 (Ga3) 2.55 -0.26 -0.27", "O 178 (Ga3) 2.57 0.09 -0.24", "Ga 34 (5 O, was 6 O) 2.59 -0.04 -0.07", "Ga 1 (5 O) 3.24 -0.17 -0.09", "O 80 (Ga3) 3.43 -0.07 -0.20", "Ga 32 (4 O) 3.48 0.28 -0.30", "O 132 (Ga3) 3.54 -0.23 -0.07", "O 142 (Ga3) 3.59 0.03 0.05", "Ga 31 (4 O, was 5 O) 3.85 0.12 -0.12", "O 130 (Ga3) 3.92 -0.23 -0.19", "Ga 49 (4 O) 3.94 -0.36 -0.40", "Ga 43 (6 O) 3.98 0.04 -0.27"]}, "initial-state_shifts_in_r²SCAN_of_the_cell's_108_O": {"mean_change_from_the_perfect_film_of_the_11_within_4_Å_eV": -0.28, "greatest_eV": {"here": 0.84, "at_the_same_sites_in_the_perfect_film": 0.86}, "number_over_+0.8_eV": {"here": 1, "at_the_same_sites_in_the_perfect_film": 2}}, "rough_addition_to_the_shifts_beside_the_defect_if_it_were_alone,_with_no_background_or_free_carriers,_as_a_point_charge_in_the_film's_calculated_static_permittivity_eV": -0.23, "mean_seconds_for_one_hole_on_16_vCPUs,_with_the_last_two_starting_from_r²SCAN's_orbitals": {"the start in PBEsol": 284, "r²SCAN": 389, "LAK": 383, "HSE06": 2806}, "run_times": ["r²SCAN ground state, with core levels and field gradients, in VASP, 2 runs (180 to 181 atoms): 548 to 594 s each on 16 vCPUs (AMD EPYC).", "single points with a core hole in r²SCAN, then LAK, then HSE06, in VASP, 2 runs (181 atoms): 3,136 to 4,590 s each on 16 vCPUs (AMD EPYC, Intel Xeon).", "LAK ground state, with core levels and field gradients, in VASP (181 atoms): 580 s on 16 vCPUs (Intel Xeon).", "HSE06 ground state, with core levels and field gradients, in VASP (181 atoms): 2,638 s on 16 vCPUs (Intel Xeon)."]}